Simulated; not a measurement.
{"material": "IrO₂ on SiGe(001)", "family": "metallic compounds on silicon and germanium", "design": {"semiconductor": "SiGe", "face": "(001)", "contact": "IrO2"}, "name": "IrO₂ on SiGe(001)", "semiconductor": "SiGe", "semiconductor_face": "(001)", "contact": "IrO2", "contact_structure": "rutile type", "contact_space_group": "P4_2/mnm", "spin": "none, so any magnetic order is left out", "terminating_element": null, "segregated_element": null, "method": "Periodic cells of alternating semiconductor and contact, each with two interfaces and its own orientation of the contact, which takes the strain. The learned potential PET-MAD chose each cell's endings and arrangement. Our DFT code then relaxed all but the semiconductor's middle in r²SCAN (PAW, 480 eV). A barrier joins r²SCAN's Fermi level to the bulk's HSE06 band edges through the electrostatic potential in that middle, with spin–orbit coupling in the valence edge. It and the interface energy are means of the cell's two interfaces. The interface energy is against the bulk semiconductor and the strained contact, whose strain energy is the learned potential's, at the chemical potentials given, and against the pure element for any added atoms. A relaxation has settled once its forces are under 0.12 eV/Å and the next step promises under 0.03 eV, or once they are under 0.35 eV/Å and two steps have gained under 0.03 eV.", "check_against_measurements": {"summary": "This method failed its comparison with measurements on such contacts. Against published barriers of 12 compound contacts on Si and Ge, half of them sputtered nitrides and most with one reading, it was 0.30 eV off (root mean square). The difference between two contacts was 0.36 eV off, which is worse than the 0.26 eV of predicting none, and had the right sign in only 7 of 18 pairs that differ by 0.2 eV or more. Three of the nitrides, including the worst miss, had an amorphous layer at the interface, which the calculation lacks, but it fails without them too. SiGe and interface energies are unchecked. So these values are this method's, and aren't known to be a real contact's.", "properties": {}}, "notes": ["every interface is clean and at 0 K; the search lets the outer 3 to 4 Å of each crystal mix, which for a reactive metal can take up most or all of the contact, as that may be only 11 Å thick", "the search is short and can miss the lowest arrangement, and the barriers have no image lowering or band bending", "the k-mesh is shifted to leave out the zone's centre, so states at a band's very edge aren't sampled; a negative barrier means that the Fermi level lies in the band, and its size is rough", "VASP supplied the band edges' small steps from the k-mesh to the true extrema, and the spin–orbit shift", "SiGe is an ordered crystal, which stands for the alloy with equal parts"], "caution": "Some of these results are doubtful; see the notes after them.", "electron_barrier_eV": 0.74, "hole_barrier_eV": 0.29, "hse06_band_gap_eV": 1.03, "interface_energy_J_per_m2": -3.68, "values_are": "means over the cells", "cells_without_a_result": 0, "barrier_standard_error_eV": 0.17, "barrier_standard_error_is": "from the difference between a cell's two interfaces", "chemical_potentials_against_the_elements_eV": {"Si": 0.01, "Ge": 0.01, "Ir": -1.43, "O": -0.71}, "cells": [{"contact_face": "(001)", "contact_strains_percent": [-2.3, -2.3], "area_angstrom2": 76.9, "formula": "Ge45Ir26O60Si51", "electron_barrier_eV": 0.74, "hole_barrier_eV": 0.29, "interface_energy_J_per_m2": -3.68, "rough_electron_barriers_at_the_semiconductors_upper_and_lower_faces_from_the_field_in_its_middle_eV": [0.57, 0.91], "k_mesh": [4, 4, 1], "largest_force_eV_per_angstrom": 0.117, "relaxation_settled": true, "thickest_mixed_layer_angstrom": 3.9, "contact_atoms": 86, "contact_atoms_over_3.6_angstrom_from_the_semiconductors": 23, "structure_from_the_learned_potential": {"lattice_angstrom": [[3.921, 7.841, 0.0], [-7.841, 3.921, 0.0], [3.876, 1.32, 37.649]], "species": ["Ir", "Ir", "O", "Ir", "O", "Ir", "O", "O", "O", "O", "O", "O", "Si", "O", "Ir", "O", "O", "Ir", "O", "Ge", "O", "O", "O", "O", "Si", "Si", "Si", "O", "O", "Si", "O", "O", "O", "Si", "Ir", "Ir", "Ge", "Ge", "Ge", "Ge", "Si", "Si", "Si", "Si", "Si", "Ge", "Ge", "Ge", "Ge", "Ge", "Si", "Si", "Si", "Si", "Si", "Ge", "Ge", "Ge", "Ge", "Ge", "Si", "Si", "Si", "Si", "Si", "Ge", "Ge", "Ge", "Ge", "Ge", "Si", "Si", "Si", "Si", "Si", "Ge", "Ge", "Ge", "Ge", "Ge", "Si", "Si", "Si", "Si", "Si", "Ge", "Ge", "Ge", "Ge", "Ge", "Si", "Si", "Si", "Si", "Si", "Ge", "Ge", "Ge", "Ge", "Ge", "Si", "Si", "Si", "Si", "Si", "Ge", "Ge", "Ge", "Ge", "Ge", "Si", "Si", "Si", "Si", "O", "Ge", "Si", "O", "Ir", "Ir", "Ge", "Ge", "Ge", "O", "O", "Ge", "Si", "O", "O", "Si", "O", "O", "Si", "Si", "Si", "O", "Ir", "O", "O", "O", "O", "O", "Ir", "Ir", "O", "Ir", "O", "O", "O", "O", "O", "Ir", "Ir", "Ir", "O", "O", "Ir", "O", "Ir", "Ir", "Ir", "Ir", "O", "O", "O", "O", "O", "O", "O", "O", "O", "O", "O", "O", "Ir", "Ir", "Ir", "Ir", "O", "O", "O", "O"], "cartesian_positions_angstrom": [[-2.921, 1.985, -15.726], [-4.9, 7.992, -15.499], [-1.124, 2.689, -15.663], [-6.845, 4.012, -15.498], [-0.745, 9.125, -15.647], [-1.044, 5.95, -15.535], [3.039, 7.406, -15.659], [1.1, 3.454, -15.584], [-5.001, 4.549, -15.396], [-2.857, 5.293, -15.407], [-3.041, 8.566, -15.498], [0.846, 6.572, -15.56], [1.965, 7.048, -14.484], [-7.284, 5.095, -14.017], [-0.016, 2.94, -14.085], [-3.333, 2.998, -14.0], [-2.692, 10.743, -13.804], [-2.029, 8.913, -13.866], [1.459, 8.494, -13.906], [-3.954, 4.929, -13.86], [-0.582, 4.855, -13.907], [-4.65, 6.809, -13.832], [-1.497, 6.972, -13.783], [2.664, 5.838, -13.682], [-2.79, 1.931, -12.91], [-0.833, 5.926, -12.656], [-3.786, 9.637, -12.661], [-1.293, 2.384, -12.441], [1.088, 3.276, -12.322], [-5.07, 7.028, -12.228], [0.56, 6.656, -12.155], [-0.009, 9.513, -11.833], [-4.513, 8.441, -11.704], [-0.26, 3.148, -11.292], [-4.122, 5.39, -10.969], [-1.479, 4.984, -10.644], [-3.757, 10.727, -10.474], [0.31, 6.525, -10.309], [0.019, 9.033, -10.051], [0.128, 1.357, -9.889], [-5.514, 5.755, -9.122], [-2.824, 6.053, -9.107], [2.255, 6.016, -9.034], [-1.982, 9.885, -9.04], [-1.94, 1.853, -8.824], [-5.816, 7.832, -7.793], [-1.96, 4.018, -7.789], [-2.159, 7.904, -7.665], [-5.74, 3.926, -7.554], [1.953, 7.776, -7.438], [-0.112, 7.813, -6.254], [-3.807, 3.914, -6.218], [-4.013, 7.862, -6.211], [0.071, 0.001, -6.21], [0.025, 3.95, -6.366], [-3.921, 1.96, -4.852], [-3.921, 5.881, -4.852], [-3.921, 9.802, -4.852], [0.0, 1.96, -4.852], [0.0, 5.881, -4.852], [1.96, 5.881, -3.465], [-1.96, 1.96, -3.465], [-1.96, 5.881, -3.465], [-1.96, 9.802, -3.465], [-5.881, 5.881, -3.465], [1.96, 7.841, -2.079], [-1.96, 3.921, -2.079], [-1.96, 7.841, -2.079], [-5.881, 3.921, -2.079], [1.96, 3.921, -2.079], [-3.921, 7.841, -0.693], [0.0, 0.0, -0.693], [0.0, 3.921, -0.693], [0.0, 7.841, -0.693], [-3.921, 3.921, -0.693], [-3.921, 9.802, 0.693], [0.0, 1.96, 0.693], [0.0, 5.881, 0.693], [-3.921, 1.96, 0.693], [-3.921, 5.881, 0.693], [-1.96, 5.881, 2.079], [-1.96, 9.802, 2.079], [-5.881, 5.881, 2.079], [1.96, 5.881, 2.079], [-1.96, 1.96, 2.079], [-1.96, 7.841, 3.465], [-5.881, 3.921, 3.465], [1.96, 3.921, 3.465], [1.96, 7.841, 3.465], [-1.96, 3.921, 3.465], [0.0, 3.921, 4.852], [0.0, 7.841, 4.852], [-3.921, 3.921, 4.852], [-3.921, 7.841, 4.852], [0.0, 0.0, 4.852], [0.076, 5.861, 6.242], [-3.975, 1.983, 6.266], [-3.932, 5.879, 6.215], [-3.913, 9.785, 6.262], [0.002, 1.97, 6.236], [-1.93, 5.921, 7.528], [-1.982, 2.02, 7.604], [-5.881, 5.85, 7.64], [2.019, 5.774, 7.714], [-2.008, 9.826, 7.729], [1.963, 7.858, 8.87], [-2.072, 4.02, 8.95], [-1.922, 7.815, 8.994], [-6.036, 3.94, 9.143], [-5.811, 7.689, 9.165], [-3.748, 6.93, 10.23], [0.099, 7.641, 10.257], [-3.96, 4.541, 10.285], [-0.197, 0.616, 10.331], [-0.001, 6.093, 10.797], [0.386, 3.013, 10.928], [-1.15, 4.928, 11.064], [0.458, 8.672, 11.45], [-5.413, 3.788, 12.186], [-3.107, 5.719, 12.32], [-3.83, 11.073, 12.332], [-5.55, 6.289, 12.446], [-0.62, 9.473, 12.67], [-4.447, 9.425, 12.899], [-1.485, 2.758, 13.036], [-1.929, 7.532, 13.381], [-1.741, 4.281, 13.636], [2.958, 8.068, 13.687], [-0.062, 4.698, 13.994], [-1.672, 1.617, 14.172], [0.627, 9.211, 14.227], [-6.276, 5.945, 14.2], [-5.832, 4.328, 14.37], [-0.16, 6.318, 14.512], [-4.299, 9.115, 14.528], [-2.798, 8.513, 14.867], [-2.878, 5.14, 15.397], [-4.564, 4.023, 15.43], [-5.159, 7.996, 15.466], [-1.062, 2.365, 15.524], [1.056, 6.615, 15.563], [-6.895, 3.808, 15.537], [3.002, 7.098, 15.568], [0.806, 3.344, 15.573], [-1.25, 6.218, 15.74], [-0.376, 9.747, 15.998], [-6.49, 6.195, 17.132], [-2.564, 4.222, 17.212], [-0.552, 8.213, 17.284], [0.394, 4.476, 17.187], [-3.464, 6.386, 17.204], [-2.183, 2.332, 17.289], [-5.9, 4.325, 17.237], [-3.968, 8.219, 17.222], [-4.574, 10.089, 17.277], [2.376, 8.392, 17.311], [-0.049, 6.355, 17.322], [-1.508, 10.318, 17.407], [-2.972, 5.347, 18.827], [0.915, 3.372, 18.752], [-1.049, 9.221, 18.951], [2.858, 7.297, 18.864], [-1.173, 6.023, 18.905], [-5.098, 7.955, 18.8], [-3.191, 2.112, 18.95], [-7.087, 4.056, 18.801], [-4.793, 4.71, 18.825], [-0.889, 2.696, 18.846], [-2.836, 8.546, 18.843], [1.061, 6.634, 18.945], [-2.548, 4.232, 20.493], [-6.472, 6.187, 20.321], [-0.65, 8.138, 20.61], [-4.551, 10.114, 20.465], [-1.981, 2.396, 20.499], [-5.934, 4.351, 20.373], [-0.067, 6.297, 20.596], [-3.952, 8.275, 20.431], [-3.328, 6.442, 20.472], [0.528, 4.463, 20.419], [-1.432, 10.364, 20.503], [2.449, 8.376, 20.485]]}, "structure_relaxed_in_r2scan": {"lattice_angstrom": [[3.921, 7.841, 0.0], [-7.841, 3.921, 0.0], [3.859, 1.349, 37.558]], "species": ["Ir", "Ir", "O", "Ir", "O", "Ir", "O", "O", "O", "O", "O", "O", "Si", "O", "Ir", "O", "O", "Ir", "O", "Ge", "O", "O", "O", "O", "Si", "Si", "Si", "O", "O", "Si", "O", "O", "O", "Si", "Ir", "Ir", "Ge", "Ge", "Ge", "Ge", "Si", "Si", "Si", "Si", "Si", "Ge", "Ge", "Ge", "Ge", "Ge", "Si", "Si", "Si", "Si", "Si", "Ge", "Ge", "Ge", "Ge", "Ge", "Si", "Si", "Si", "Si", "Si", "Ge", "Ge", "Ge", "Ge", "Ge", "Si", "Si", "Si", "Si", "Si", "Ge", "Ge", "Ge", "Ge", "Ge", "Si", "Si", "Si", "Si", "Si", "Ge", "Ge", "Ge", "Ge", "Ge", "Si", "Si", "Si", "Si", "Si", "Ge", "Ge", "Ge", "Ge", "Ge", "Si", "Si", "Si", "Si", "Si", "Ge", "Ge", "Ge", "Ge", "Ge", "Si", "Si", "Si", "Si", "O", "Ge", "Si", "O", "Ir", "Ir", "Ge", "Ge", "Ge", "O", "O", "Ge", "Si", "O", "O", "Si", "O", "O", "Si", "Si", "Si", "O", "Ir", "O", "O", "O", "O", "O", "Ir", "Ir", "O", "Ir", "O", "O", "O", "O", "O", "Ir", "Ir", "Ir", "O", "O", "Ir", "O", "Ir", "Ir", "Ir", "Ir", "O", "O", "O", "O", "O", "O", "O", "O", "O", "O", "O", "O", "Ir", "Ir", "Ir", "Ir", "O", "O", "O", "O"], "cartesian_positions_angstrom": [[-2.908, 1.934, -15.675], [-4.9, 7.974, -15.433], [-1.115, 2.644, -15.607], [-6.838, 3.972, -15.452], [-0.726, 9.079, -15.59], [-1.031, 5.903, -15.479], [3.046, 7.375, -15.61], [1.118, 3.397, -15.536], [-5.0, 4.527, -15.34], [-2.844, 5.259, -15.338], [-3.04, 8.533, -15.404], [0.856, 6.532, -15.515], [1.967, 7.018, -14.442], [-7.297, 5.042, -13.962], [-0.009, 2.891, -14.041], [-3.307, 2.989, -13.985], [-2.667, 10.705, -13.736], [-2.011, 8.865, -13.792], [1.458, 8.488, -13.904], [-3.965, 4.889, -13.801], [-0.544, 4.806, -13.883], [-4.62, 6.789, -13.79], [-1.48, 6.913, -13.713], [2.686, 5.811, -13.648], [-2.787, 1.919, -12.891], [-0.777, 5.864, -12.6], [-3.782, 9.622, -12.603], [-1.284, 2.357, -12.432], [1.101, 3.237, -12.3], [-5.053, 6.992, -12.187], [0.62, 6.631, -12.157], [-0.013, 9.508, -11.822], [-4.52, 8.414, -11.66], [-0.264, 3.143, -11.26], [-4.235, 5.317, -10.932], [-1.424, 4.993, -10.568], [-3.748, 10.716, -10.451], [0.328, 6.568, -10.298], [0.05, 9.046, -10.012], [0.128, 1.334, -9.897], [-5.548, 5.766, -9.054], [-2.844, 6.192, -9.249], [2.257, 6.006, -9.021], [-1.963, 9.907, -9.027], [-1.917, 1.853, -8.777], [-5.828, 7.834, -7.773], [-1.948, 4.06, -7.85], [-2.192, 7.927, -7.655], [-5.758, 3.929, -7.525], [1.947, 7.761, -7.425], [-0.113, 7.802, -6.25], [-3.797, 3.924, -6.234], [-4.025, 7.864, -6.192], [0.055, -0.002, -6.187], [0.008, 3.956, -6.356], [-3.921, 1.96, -4.852], [-3.921, 5.881, -4.852], [-3.921, 9.802, -4.852], [0.0, 1.96, -4.852], [0.0, 5.881, -4.852], [1.96, 5.881, -3.465], [-1.96, 1.96, -3.465], [-1.96, 5.881, -3.465], [-1.96, 9.802, -3.465], [-5.881, 5.881, -3.465], [1.96, 7.841, -2.079], [-1.96, 3.921, -2.079], [-1.96, 7.841, -2.079], [-5.881, 3.921, -2.079], [1.96, 3.921, -2.079], [-3.921, 7.841, -0.693], [0.0, 0.0, -0.693], [0.0, 3.921, -0.693], [0.0, 7.841, -0.693], [-3.921, 3.921, -0.693], [-3.921, 9.802, 0.693], [0.0, 1.96, 0.693], [0.0, 5.881, 0.693], [-3.921, 1.96, 0.693], [-3.921, 5.881, 0.693], [-1.96, 5.881, 2.079], [-1.96, 9.802, 2.079], [-5.881, 5.881, 2.079], [1.96, 5.881, 2.079], [-1.96, 1.96, 2.079], [-1.96, 7.841, 3.465], [-5.881, 3.921, 3.465], [1.96, 3.921, 3.465], [1.96, 7.841, 3.465], [-1.96, 3.921, 3.465], [0.0, 3.921, 4.852], [0.0, 7.841, 4.852], [-3.921, 3.921, 4.852], [-3.921, 7.841, 4.852], [0.0, 0.0, 4.852], [0.053, 5.863, 6.263], [-3.957, 1.985, 6.25], [-3.919, 5.884, 6.214], [-3.908, 9.786, 6.25], [0.008, 1.972, 6.224], [-1.955, 5.94, 7.577], [-1.971, 2.013, 7.574], [-5.867, 5.86, 7.603], [2.025, 5.782, 7.693], [-1.99, 9.849, 7.696], [1.98, 7.863, 8.856], [-2.095, 3.996, 8.959], [-1.907, 7.888, 9.033], [-6.012, 3.981, 9.113], [-5.797, 7.677, 9.151], [-3.722, 7.004, 10.266], [0.137, 7.645, 10.25], [-3.964, 4.349, 10.362], [-0.177, 0.615, 10.328], [0.047, 6.104, 10.817], [0.408, 3.016, 10.9], [-1.093, 4.922, 11.008], [0.512, 8.657, 11.459], [-5.429, 3.737, 12.188], [-3.095, 5.708, 12.215], [-3.837, 11.068, 12.352], [-5.571, 6.201, 12.396], [-0.622, 9.432, 12.641], [-4.457, 9.404, 12.866], [-1.48, 2.764, 13.026], [-1.896, 7.503, 13.355], [-1.732, 4.293, 13.603], [2.949, 8.073, 13.694], [-0.05, 4.723, 13.962], [-1.682, 1.628, 14.161], [0.62, 9.219, 14.191], [-6.304, 5.959, 14.174], [-5.858, 4.339, 14.344], [-0.163, 6.314, 14.536], [-4.277, 9.107, 14.499], [-2.76, 8.505, 14.779], [-2.86, 5.114, 15.367], [-4.594, 4.08, 15.425], [-5.136, 7.986, 15.442], [-1.061, 2.348, 15.518], [1.064, 6.619, 15.574], [-6.904, 3.823, 15.536], [3.013, 7.077, 15.562], [0.813, 3.349, 15.554], [-1.242, 6.176, 15.767], [-0.413, 9.688, 15.965], [-6.478, 6.194, 17.106], [-2.581, 4.196, 17.179], [-0.595, 8.184, 17.289], [0.395, 4.464, 17.184], [-3.437, 6.39, 17.196], [-2.214, 2.304, 17.262], [-5.891, 4.316, 17.211], [-3.961, 8.215, 17.223], [-4.588, 10.081, 17.263], [2.358, 8.385, 17.311], [-0.056, 6.337, 17.337], [-1.512, 10.307, 17.383], [-2.975, 5.326, 18.803], [0.886, 3.358, 18.722], [-1.06, 9.217, 18.936], [2.847, 7.292, 18.841], [-1.178, 5.994, 18.908], [-5.127, 7.968, 18.776], [-3.195, 2.091, 18.942], [-7.094, 4.06, 18.764], [-4.801, 4.706, 18.784], [-0.915, 2.695, 18.829], [-2.854, 8.548, 18.829], [1.054, 6.635, 18.944], [-2.568, 4.221, 20.483], [-6.49, 6.175, 20.277], [-0.659, 8.128, 20.596], [-4.559, 10.108, 20.435], [-1.993, 2.384, 20.483], [-5.937, 4.347, 20.336], [-0.068, 6.286, 20.584], [-3.968, 8.262, 20.4], [-3.346, 6.424, 20.431], [0.506, 4.444, 20.393], [-1.442, 10.359, 20.482], [2.446, 8.364, 20.463]]}}], "notes_on_the_results": {"notes": ["the chemical potentials given are in the middle of the range that the two crystals allow; the search could add or remove atoms at those, as if from a reservoir, and the interface energy includes what that gained; had the two crystals been their only source, with pure elements left over, the same cells would give about −3.1 J/m², or less if those elements reacted in turn", "at hole barriers under 0.13 eV the Fermi level is inside r²SCAN's own valence band, whose holes may hold the barrier up", "in its cell the two crystals have mixed, so the interface isn't abrupt: the barrier there is that of the mixed layer found, and not of the contact's own crystal and face, and the interface energy includes the heat of that reaction, as far as this thin cell and short search let it go"]}, "run_times": ["structure search with the learned potential PET-MAD, 2 runs (182 to 203 atoms): 814 to 1,044 s each on 16 vCPUs (AMD EPYC).", "r²SCAN relaxation in our DFT code (182 atoms): 264 s on 16 vCPUs (AMD EPYC).", "r²SCAN single point in our DFT code (182 atoms): 1,066 s on 16 vCPUs (AMD EPYC)."]}